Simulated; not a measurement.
{"formula": "NaVO2(IO3)2·H2O", "space_group": "P2_1", "property": "spin–orbit splittings at the band edges", "method": {"name": "r²SCAN with spin–orbit coupling", "program": "dft", "known_error": "In our tests on 11 semiconductors with no atom heavier than tellurium, r²SCAN's split-off energies were typically 5% under the measured ones (in Carrier and Wei, arXiv:cond-mat/0403409), while its gaps are usually too narrow, and its spin splittings have had only one test against measurement (Sakano et al., arXiv:1205.3005)."}, "notes": ["The bands, and so the gap, were made self-consistent with spin–orbit coupling, with no atom moved.", "Coordinates of k are in the reciprocal axes of the conventional cell.", "The remaining notes are on the crystal's structure and ground state.", "In a chromate or an alkali metal's vanadate, the gap in r²SCAN+rVV10 can be too wide, as four were by 15 to 23% in our tests."], "values": {"r²SCAN_gap_without_the_coupling_eV": 3.27, "r²SCAN_gap_with_the_coupling_eV": 3.26, "valence_top_at": "near k = (0.08, 0, 0.42)", "conduction_bottom_at": "zone-boundary point k = (0.5, 0.5, −0.5)", "valence_spin_splitting_meV": 4, "valence_spin_splitting_coefficient_α_eV_Å": "under 0.05", "conduction_spin_splitting_meV": 0, "conduction_spin_splitting_coefficient_α_eV_Å": "under 0.05"}, "structure": {"cell": {"a": 8.95, "b": 5.051, "c": 9.108, "beta": 111.42}, "sites": [["Na", "2a", 0.0377, 0, 0.3204], ["V", "2a", 0.2731, 0.4774, 0.618], ["H", "2a", 0.0308, 0.4776, 0.1634], ["H", "2a", 0.1178, 0.2922, 0.0835], ["I", "2a", 0.324, 0.0665, 0.9385], ["I", "2a", 0.3729, 0.6463, 0.3114], ["O", "2a", 0.1176, 0.3446, 0.1868], ["O", "2a", 0.1187, 0.2928, 0.5336], ["O", "2a", 0.1227, 0.2002, 0.8806], ["O", "2a", 0.2174, 0.7008, 0.7181], ["O", "2a", 0.2487, 0.8493, 0.1523], ["O", "2a", 0.2558, 0.713, 0.4388], ["O", "2a", 0.3909, 0.2371, 0.7877], ["O", "2a", 0.4242, 0.3062, 0.0888], ["O", "2a", 0.479, 0.4078, 0.5813]], "relaxed_in": "r²SCAN+rVV10", "starting_structure": "a calculated one from the Materials Project"}, "ground_state": {"method": "r²SCAN+rVV10", "program": "dft", "energy_above_hull_meV_per_atom": 0, "magnetic_order": "none"}, "notes_on_the_results": {"notes": ["Without the coupling, neither edge is a threefold level that lies clear of the other bands, so no split-off energy is given.", "Spins at the valence edge: the band's two branches lie 3.9 meV apart. The edge lies 0.070 Å⁻¹ from the zone-boundary point k = (0, 0, 0.5), where time reversal makes them meet, and under 1 meV higher than the band there. Near that point they have no splitting that is linear in k, or one with a coefficient under 0.05 eV Å. The fit gives about 0.032, which is too small to be resolved here.", "Spins at the conduction edge: the band's two branches lie within 1 meV of each other. Near the zone-boundary point k = (0.5, 0.5, −0.5) they have no splitting that is linear in k, or one with a coefficient under 0.05 eV Å. The fit gives about 0.045, which is too small to be resolved here."]}, "run_times": {"this_property": ["r²SCAN single point (30 atoms, 32 k-points): 28 s on 4 vCPUs (AMD EPYC).", "r²SCAN single point (30 atoms, 96 k-points): 19 s on 16 vCPUs (AMD EPYC).", "r²SCAN single point with band energies, 2 runs (30 atoms, 32 k-points): 22 s (bands at 41 k-points) and 27 s (bands at 78 k-points) on 16 vCPUs (AMD EPYC).", "r²SCAN+SOC single point with band energies (30 atoms, 32 k-points, with a search for the band edges over many further k-points): 1.9 min on 16 vCPUs (AMD EPYC).", "Together these used 50 vCPU-minutes."]}}